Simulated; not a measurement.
{"formula": "LaY2As3", "space_group": "Immm", "property": "band gap", "method": {"name": "HSE06, without phonons or spin–orbit coupling", "program": "dft", "known_error": "In our tests HSE06 closed several narrow gaps, of up to 0.3 eV, and an optical one of 0.75 eV. A zero can also be false where the real crystal has a lower symmetry."}, "caution": "The crystal's structure or ground state is in some doubt; see the notes after the results.", "structure": {"cell": {"a": 4.189, "b": 5.95, "c": 12.579}, "sites": [["La", "2a", 0, 0, 0], ["Y", "4i", 0, 0, 0.3342], ["As", "2d", 0.5, 0, 0.5], ["As", "4j", 0.5, 0, 0.174]], "relaxed_in": "r²SCAN+rVV10", "starting_structure": "a calculated one from the Alexandria database"}, "values": {"band_gap_eV": 0.0}, "ground_state": {"method": "r²SCAN+rVV10", "program": "dft", "energy_above_hull_meV_per_atom": 24, "band_gap_eV": 0.0, "magnetic_order": "none"}, "notes_on_the_results": {"notes": ["The valence and conduction bands overlap, by at least 0.31 eV.", "The remaining notes are on the crystal's structure and ground state.", "Another structure of this formula, one from OQMD in space group P-3m1, lies 11 meV per atom below the crystal."]}, "run_times": {"this_property": ["HSE06 single point with band energies (6 atoms, 135 k-points, bands at 2 k-points): 21 s on 16 vCPUs (AMD EPYC)."]}}